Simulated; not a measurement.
{"formula": "UO2", "space_group": "Fm-3m", "property": "the gap and the moments in HISS, a hybrid with two range separations", "method": {"name": "a middle-range hybrid, starting from the crystal as relaxed in r²SCAN+U (U = 1 eV on uranium)", "program": "dft", "run_in": "HISS", "in_general": "HISS has exact exchange only at middle range (Lucero et al., 2012). Spin–orbit coupling and zero-point motion are left out. Allowing for those, in our tests it usually beat HSE06 in main-group semiconductors above 1.5 eV (tetrahedral ones mostly within 0.3), copper and silver halides, and wide-gap ionic crystals, though there it stays too narrow. Narrower gaps were too wide, and transition-metal oxides' by up to 3 eV. The DFT code gives the levels and the moments, and our own scripts find the band edges among them.", "caveats": ["The authors of HISS fitted its three parameters partly to the band gaps of a small set of solids, and this crystal may have been among them."]}, "notes": ["The DFT code calculated the crystal as relaxed in r²SCAN+U, with no atom moved and in its magnetic order, in HISS, which has exact exchange only at middle range, on PBE: at most 36%, where two electrons are 0.8 Å apart, and none where they meet or are far apart."], "values": {"band_gap_by_HISS_in_eV": 3.92, "excess_of_the_least_direct_gap_over_the_band_gap_by_HISS_in_eV": 0.04}, "structure": {"cell": {"a": 5.486}, "sites": [["U", "4a", 0, 0, 0], ["O", "8c", 0.25, 0.25, 0.25]], "relaxed_in": "r²SCAN+U (U = 1 eV on uranium)", "starting_structure": "a measured one from the Crystallography Open Database"}, "notes_on_the_results": {"notes": ["Band gap (HISS): 3.92 eV, indirect. The least direct gap is 3.96 eV. That is in the zone of the magnetic cell, which is twice as large as the crystal's primitive cell and folds its bands. r²SCAN+U's own gap is 1.21 eV, and its least direct gap is 1.26 eV.", "Moments in HISS: U 1.73 (1.70 before) μB, with a net moment of 0.00 μB per formula unit."]}, "run_times": {"this_calculation": ["HISS single point with band energies, 2 runs (6 atoms, 100 k-points, bands at 5 k-points, spin-polarised): 1.8 to 1.9 min each on 16 vCPUs (AMD EPYC).", "PBEsol+U single point, 2 runs (6 atoms, 32 k-points, spin-polarised): 2 to 5 s each on 4 vCPUs (AMD EPYC).", "PBEsol+U search for the lowest filling of the orbitals (6 atoms, 32 k-points, spin-polarised, light settings): 10 s on 4 vCPUs (AMD EPYC).", "Together these used 61 vCPU-minutes."]}}